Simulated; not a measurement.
{"formula": "La4RuCu", "space_group": "C2/c", "property": "electric field gradients and quadrupole couplings", "method": {"name": "r²SCAN", "program": "dft", "known_error": "In our tests on 74 crystals, 83 quadrupole couplings of various elements lay typically 10% from the measured ones, and within 25% four times in five, though small ones can be far off."}, "notes": ["The gradients are for atoms at rest. Vzz is the tensor's principal value of largest size. A coupling is the size of eQVzz/h, for the isotope's tabulated quadrupole moment Q (Stone, IAEA, INDC(NDS)-0833, 2021). A site's number counts its element's sites in the structure's order."], "caution": "Some of these results are doubtful; see the notes after them.", "values": {"sites": {"La1": {"Vzz_1e21_V_per_m2": -7.66, "asymmetry": 0.9, "isotope": "139La", "quadrupole_coupling_size_MHz": 38.2, "highest_NQR_line_MHz": 7.47}, "La2": {"Vzz_1e21_V_per_m2": -5.18, "asymmetry": 0.2, "isotope": "139La", "quadrupole_coupling_size_MHz": 25.8, "highest_NQR_line_MHz": 5.51}, "Ru": {"Vzz_1e21_V_per_m2": 12.5, "asymmetry": 0.22, "isotope": "101Ru", "quadrupole_coupling_size_MHz": 139, "highest_NQR_line_MHz": 41.2}, "Cu": {"Vzz_1e21_V_per_m2": 1.38, "asymmetry": 0.22, "Vzz_axis": "at 29° to its shortest bond (to La)", "isotope": "63Cu", "quadrupole_coupling_size_MHz": 7.33, "highest_NQR_line_MHz": 3.7}}}, "structure": {"cell": {"a": 8.969, "b": 13.796, "c": 6.398, "beta": 120.7}, "sites": [["La", "8f", 0.1205, 0.1859, 0.0841], ["La", "8f", 0.2148, 0.4328, 0.311], ["Ru", "4e", 0, 0.0085, 0.25], ["Cu", "4e", 0, 0.6241, 0.25]], "relaxed_in": "r²SCAN", "starting_structure": "a calculated one from the Alexandria database"}, "ground_state": {"method": "r²SCAN", "program": "dft", "energy_above_hull_meV_per_atom": 72, "magnetic_order": "none"}, "notes_on_the_results": {"notes": ["By Löwdin's projections, Cu's d orbitals hold 9.69 electrons, and dxy + dx²−y² − (dxz + dyz)/2 − dz² is +0.01, with z along the axis of Vzz. These counts move charge from anions to cations, so they compare only between sites with like neighbours, and to about 0.03 electron. A positive imbalance makes Vzz more positive, but uneven p orbitals, which aren't counted, often outweigh it.", "At La1, La2 and Ru, a coarser mesh of k-points may change the gradient by up to a quarter, or by 0.04 × 10²¹ V/m² where it is small.", "Where the asymmetry is near 1, Vzz's sign and axis say little."]}, "run_times": {"this_property": ["r²SCAN single point with electric field gradients, 2 runs (12 atoms): 25 s (288 k-points) and 29 s (576 k-points) on 16 vCPUs (AMD EPYC).", "r²SCAN single point (12 atoms, 288 k-points): 29 s on 16 vCPUs (AMD EPYC).", "Together these used 22 vCPU-minutes."]}}